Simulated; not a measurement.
{"formula": "AgIn3P2Se2", "space_group": "P-4m2", "property": "self-trapping of a carrier as a small polaron", "of": {"carrier": "hole"}, "method": {"name": "r²SCAN+rVV10 supercell at one k-point, searched from several distortions in PBEsol, with the carrier's self-interaction avoided by taking its energy from an orbital of the distorted, neutral cell and its forces from a run with a twentieth of it", "program": "VASP 6.6.1, with our DFT code for the permittivities", "known_error": "In 34 cases in oxides and halides, of which only three were free holes, it agreed with measurement on whether a carrier traps itself."}, "notes": ["A starting distortion around a single atom was calculated for Se, Ag and P, and for no other element.", "Only a few of the crystal's bonds and sites were distorted, so a trap elsewhere isn't ruled out.", "The remaining notes are on the crystal's structure and ground state.", "r²SCAN+rVV10 puts Cu's and Ag's filled d levels too high, so such a compound's gap is typically 0.6 to 1.1 eV too narrow, and can close."], "values": {"trapping_energy_eV": 0.0}, "structure": {"cell": {"a": 4.175, "c": 12.172}, "sites": [["Ag", "1a", 0, 0, 0], ["In", "1d", 0, 0, 0.5], ["In", "2f", 0.5, 0.5, 0.2597], ["P", "2g", 0, 0.5, 0.3795], ["Se", "2g", 0, 0.5, 0.8686]], "relaxed_in": "r²SCAN+rVV10", "starting_structure": "a calculated one, made by putting other elements into a structure from the Materials Project or the Crystallography Open Database and relaxing it with the learned potential PET-OMat"}, "ground_state": {"method": "r²SCAN+rVV10", "program": "our DFT code", "energy_above_hull_meV_per_atom": 12, "magnetic_order": "none"}, "notes_on_the_results": {"notes": ["The supercell has 64 atoms, and its images lie 11.8 Å apart. In that cell, at one mean-value k-point, away from Γ, VASP relaxed six starting distortions with PBEsol, in which none bound the hole, and then the likeliest of them with r²SCAN+rVV10. In r²SCAN+rVV10, at that k-point, the undistorted cell's highest filled orbital is 48% on Se, 35% on Ag, 10% on P and 6% on In, counting only what lies within spheres about the atoms.", "No self-trapped hole was found. From the likeliest starting structure it spread too far to count as localised in both functionals, even when the forces that it exerts on the atoms were artificially increased. So the trapping energy is given as 0. A large polaron, wider than the cell, isn't ruled out."]}, "run_times": {"this_property": ["Our DFT code, r²SCAN single point, 2 runs (8 atoms): 8 s (50 k-points) and 14 s (243 k-points) on 4 vCPUs (AMD EPYC).", "Our DFT code, r²SCAN single point with band energies, 2 runs (8 atoms, 128 k-points): 12 s (bands at 3 k-points) and 20 s (bands at 78 k-points) on 4 vCPUs (AMD EPYC).", "Our DFT code, r²SCAN DFPT permittivity and Born charges with their ground state (8 atoms, 36 k-points): 3.8 min on 4 vCPUs (AMD EPYC).", "Our DFT code, r²SCAN DFPT Γ-point phonons with their ground state (8 atoms, 36 k-points): 12 min on 4 vCPUs (AMD EPYC)."]}}